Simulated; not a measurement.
{"material": "amorphous SiO₂/largely crystalline HfO₂ with an oxide layer of 75% Al and 25% Sn", "family": "dipole layers between amorphous silica and largely crystalline hafnia", "design": {"dopant": "Sn", "codopant": "Al", "share": 75}, "added_cations_1e14_per_cm2": {"Al": 5.44, "Sn": 1.81}, "method": "Learned potentials made this structure. NEP89 quenched the two films, and PET-MAD relaxed them, and then, with every mass set to 25 u, melted the middle of the stack at 5000 K, held it at 3200 K for 4.5 ps, cooled it to 1400 K in 9 ps and then to 100 K, and relaxed it. r²SCAN at 500 eV (PAW, Γ point, dipole correction) then relaxed it for up to 12 steps, towards 0.12 eV/Å. Atoms tagged 0 stayed where the potentials put them, and those tagged 2 moved as one body. The undoped stacks' and crystalline oxides' values were calculated beforehand in the DFT code, with the same PAW files. A threshold shift is the vacuum step of a blank, which is the same stack with a layer of HfO₂, less this stack's.", "check_against_measurements": "This method missed its check: for six elements, differences between mean shifts were 0.32 V off, where 0.25 was allowed and predicting no change gives 0.44. That supports a large change's direction, and not its size. The other quantities are unchecked. Measured with Al alone, in other stacks: +40 mV for each 10¹⁴/cm² (Suarez-Segovia et al., IEEE Electron Device Letters), and +0.12 V for 0.56 nm of its oxide (Zheng et al., IEEE Transactions on Electron Devices, 2022). No measured shift was compared for Sn.", "limits": "There is no silicon channel, gate metal or fixed charge, and the layer was put at the interface by hand. The potentials have no explicit long-range electrostatics. PET-MAD's energies favour large dipoles more than r²SCAN's do, so it probably exaggerates differences between layers. The slab's free faces can set its gap. The melt's height is fixed by an assumed volume for each oxide, which the added thickness mostly repeats.", "note": "This is one small glass. Its step scatters from glass to glass by 0.6 to 1.2 V, depending on the layer, so only the mean of many is a prediction. A state's shares are as the DFT code divides it among the atoms, and another division would give other shares.", "zero_of_the_shifts": "The blank only adds HfO₂ to HfO₂, which should shift nothing, yet its vacuum step lies 0.26 ± 0.05 V from that of the stack with no layer, for an unknown cause. So the zero of these shifts is unsure by about that much, and those from the blank were mostly more negative than the measured ones. This layer's mean shift is negative from the blank and positive from the stack with no layer, so the calculation doesn't show which way it moves a threshold.", "threshold_shift_of_all_cells_V": {"mean": -0.05, "standard_error": 0.076, "cells": 117, "mean_from_the_stack_with_no_layer": 0.253}, "r2SCAN": {"vacuum_step_hafnia_less_silica_eV": -1.39, "slab_gap_eV": 4.127, "highest_filled_state_shares": {"O": 0.95, "Si": 0.0, "Hf": 0.02, "Sn": 0.02, "Al": 0.01}, "lowest_empty_state_shares": {"O": 0.59, "Si": 0.02, "Hf": 0.13, "Sn": 0.2, "Al": 0.06}, "threshold_shift_V": -0.432, "largest_force_left_eV_per_angstrom": 0.08, "dopants": {"Al": {"effective_coordination_number": 3.93, "oxygen_bond_angstrom": 1.774, "share_of_its_oxygens_on_Si": 0.3, "share_of_its_oxygens_on_Hf": 0.6}, "Sn": {"effective_coordination_number": 5.03, "oxygen_bond_angstrom": 2.031, "share_of_its_oxygens_on_Si": 0.18, "share_of_its_oxygens_on_Hf": 0.73}}, "Si_O_Si_bridges": 42, "oxygens_on_one_Si": 12, "O_O_bonds": 0}, "structure_from_the_learned_potentials": {"cell_angstrom": [10.5, 10.5, 29.0], "elements": "O O Si O O O O O O Si Si Si Si O O Si O Si O O O Si Si O O Si O O Si O O O O Si O Si Si O O Si O O O O O O O O Si O O O Si O O O O Si Si Si Si O Si Si O O O O O Si O O Hf O O Hf O Hf Hf O O O Hf Hf O O Hf O Hf O Hf O O O Hf O Hf O O O O O Hf O O O O O O O O O O O O O O O O Hf O O Hf Hf O O O Hf O O Hf Hf O O O Hf O O Hf Hf O Hf Hf Hf O Sn O O O O Al O Al Al Sn O O O Al Al O O O Al O", "tags": "110010010100100011101110111010101001111001101001011001010110000100111010212121212121211122222212111112212222111211112111111211222211222212212122111111111111111111111", "positions_angstrom": [[0.338, 3.303, 13.314], [4.534, 8.64, 10.086], [0.344, 5.976, 6.401], [9.718, 9.804, 5.59], [4.08, 2.001, 10.439], [4.152, 6.838, 8.088], [7.251, 0.693, 5.474], [6.669, 2.601, 10.226], [0.529, 8.757, 7.708], [5.283, 10.278, 13.728], [0.458, 9.596, 9.08], [3.5, 6.407, 6.661], [5.609, 5.229, 12.08], [6.832, 5.11, 6.951], [0.654, 3.058, 8.133], [5.507, 4.121, 6.819], [7.093, 0.073, 9.914], [9.513, 8.623, 11.506], [7.872, 5.57, 9.338], [6.113, 8.684, 8.094], [9.098, 1.943, 9.733], [5.196, 3.132, 9.902], [8.388, 5.687, 10.862], [4.323, 5.068, 6.204], [0.534, 8.634, 12.149], [1.95, 9.081, 11.506], [5.16, 4.176, 17.476], [5.189, 3.599, 8.327], [0.166, 2.046, 9.383], [5.562, 2.706, 5.947], [7.224, 5.168, 11.891], [8.28, 10.356, 7.677], [8.092, 1.411, 12.116], [6.818, 10.139, 8.36], [4.544, 0.043, 5.558], [3.613, 1.358, 11.852], [3.209, 7.13, 19.042], [5.408, 9.17, 12.547], [9.678, 9.376, 10.054], [5.759, 1.071, 6.111], [3.595, 9.379, 7.708], [5.262, 6.739, 11.709], [0.909, 2.253, 10.83], [9.48, 6.137, 7.331], [10.17, 8.55, 19.124], [8.721, 3.647, 7.681], [3.735, 7.748, 5.699], [1.734, 9.027, 9.907], [0.486, 8.895, 6.074], [9.606, 4.714, 11.277], [8.905, 7.174, 11.148], [1.92, 6.02, 6.879], [4.563, 8.34, 8.512], [4.785, 1.124, 12.914], [1.916, 9.595, 5.629], [4.888, 4.345, 10.928], [0.292, 7.362, 5.505], [4.584, 8.156, 11.626], [7.763, 1.454, 10.539], [8.717, 0.44, 6.206], [3.476, 9.358, 6.08], [0.119, 4.393, 5.922], [10.071, 3.192, 6.916], [0.933, 2.102, 12.441], [9.642, 1.796, 6.204], [0.574, 0.648, 8.704], [3.034, 8.047, 12.1], [2.657, 0.066, 11.705], [2.595, 2.37, 12.81], [8.234, 5.179, 7.818], [8.541, 9.264, 12.562], [5.866, 0.78, 7.707], [6.634, 5.975, 22.0], [0.125, 6.472, 16.157], [4.885, 7.088, 21.708], [3.123, 1.817, 17.49], [6.632, 4.602, 23.472], [8.351, 4.565, 19.328], [1.386, 3.311, 23.1], [6.303, 6.29, 16.136], [3.135, 4.602, 23.47], [6.657, 0.493, 19.911], [8.385, 8.561, 23.095], [4.891, 4.584, 19.38], [1.387, 9.816, 21.513], [9.106, 0.23, 14.949], [8.239, 9.799, 19.396], [7.924, 9.017, 17.424], [3.133, 5.975, 21.997], [3.134, 9.852, 23.472], [10.135, 0.728, 21.996], [10.134, 4.604, 23.472], [3.135, 2.161, 23.526], [6.635, 7.411, 23.524], [1.535, 9.7, 19.277], [1.386, 4.566, 21.516], [6.485, 7.398, 18.01], [10.212, 5.666, 19.755], [4.992, 8.842, 17.593], [10.386, 0.194, 17.128], [3.349, 6.663, 15.983], [8.383, 4.566, 21.517], [8.385, 3.311, 23.099], [4.607, 6.523, 18.466], [10.135, 2.163, 23.524], [3.134, 7.411, 23.522], [4.885, 1.84, 21.709], [10.135, 7.414, 23.523], [8.222, 1.134, 17.845], [2.658, 10.259, 17.566], [6.641, 3.682, 15.607], [8.383, 9.816, 21.512], [10.168, 0.433, 19.797], [3.301, 3.271, 19.113], [8.382, 6.275, 17.869], [3.116, 0.533, 19.879], [8.384, 7.091, 21.708], [2.905, 5.774, 19.913], [6.66, 5.817, 19.776], [6.557, 2.61, 17.425], [4.249, 9.762, 14.849], [1.57, 9.034, 15.302], [7.986, 5.153, 15.973], [6.634, 0.725, 21.999], [6.626, 3.309, 19.329], [5.059, 1.209, 17.903], [10.134, 9.854, 23.465], [1.386, 8.561, 23.096], [4.884, 9.813, 21.514], [1.386, 1.843, 21.709], [3.306, 8.727, 16.2], [1.329, 3.969, 19.368], [4.886, 4.564, 21.514], [6.635, 2.161, 23.525], [6.635, 9.852, 23.47], [4.885, 8.559, 23.098], [8.361, 3.768, 17.417], [8.384, 1.842, 21.708], [3.134, 0.726, 22.0], [4.742, 4.854, 15.53], [1.384, 7.091, 21.707], [4.911, 10.052, 19.3], [10.134, 5.976, 22.0], [4.886, 3.31, 23.098], [1.955, 7.685, 18.109], [0.634, 0.208, 15.13], [1.469, 5.035, 17.734], [5.12, 4.874, 13.576], [1.252, 2.181, 18.257], [4.021, 2.796, 15.762], [2.647, 2.893, 14.627], [9.863, 3.135, 19.435], [8.671, 10.383, 16.617], [10.052, 1.615, 18.42], [10.41, 6.862, 18.083], [1.82, 1.712, 15.62], [0.487, 0.739, 13.148], [2.458, 4.585, 14.958], [1.765, 5.735, 16.095], [8.16, 0.206, 13.393], [6.699, 0.129, 14.363], [6.657, 8.536, 19.634], [3.327, 8.524, 19.854], [9.608, 4.416, 12.953], [8.892, 5.152, 14.275]]}, "structure_after_r2SCAN": {"cell_angstrom": [10.5, 10.5, 29.0], "elements": "O O Si O O O O O O Si Si Si Si O O Si O Si O O O Si Si O O Si O O Si O O O O Si O Si Si O O Si O O O O O O O O Si O O O Si O O O O Si Si Si Si O Si Si O O O O O Si O O Hf O O Hf O Hf Hf O O O Hf Hf O O Hf O Hf O Hf O O O Hf O Hf O O O O O Hf O O O O O O O O O O O O O O O O Hf O O Hf Hf O O O Hf O O Hf Hf O O O Hf O O Hf Hf O Hf Hf Hf O Sn O O O O Al O Al Al Sn O O O Al Al O O O Al O", "tags": "110010010100100011101110111010101001111001101001011001010110000100111010212121212121211122222212111112212222111211112111111211222211222212212122111111111111111111111", "positions_angstrom": [[0.624, 3.338, 13.238], [4.515, 8.802, 10.047], [0.344, 5.976, 6.401], [9.718, 9.804, 5.59], [4.105, 1.957, 10.296], [4.152, 6.838, 8.088], [7.251, 0.693, 5.474], [6.703, 2.63, 10.185], [0.529, 8.757, 7.708], [5.398, 10.323, 13.572], [0.458, 9.596, 9.08], [3.5, 6.407, 6.661], [5.616, 5.317, 11.908], [6.832, 5.11, 6.951], [0.654, 3.058, 8.133], [5.507, 4.121, 6.819], [7.098, 0.08, 9.908], [9.598, 8.572, 11.513], [7.907, 5.575, 9.344], [6.113, 8.684, 8.094], [9.114, 1.942, 9.685], [5.214, 3.109, 9.864], [8.429, 5.645, 10.869], [4.323, 5.068, 6.204], [0.626, 8.593, 12.126], [2.03, 9.065, 11.476], [5.184, 4.506, 17.168], [5.189, 3.599, 8.327], [0.171, 2.053, 9.342], [5.562, 2.706, 5.947], [7.23, 5.178, 11.869], [8.28, 10.356, 7.677], [8.142, 1.428, 12.04], [6.818, 10.139, 8.36], [4.544, 0.043, 5.558], [3.72, 1.341, 11.739], [3.154, 7.491, 18.728], [5.507, 9.074, 12.535], [9.694, 9.327, 10.058], [5.759, 1.071, 6.111], [3.595, 9.379, 7.708], [5.369, 6.778, 11.3], [0.986, 2.341, 10.714], [9.48, 6.137, 7.331], [10.116, 8.838, 18.876], [8.721, 3.647, 7.681], [3.735, 7.748, 5.699], [1.76, 9.053, 9.886], [0.486, 8.895, 6.074], [9.627, 4.619, 11.242], [9.026, 7.095, 11.206], [1.92, 6.02, 6.879], [4.563, 8.34, 8.512], [5.007, 1.122, 12.651], [1.916, 9.595, 5.629], [4.874, 4.301, 10.9], [0.292, 7.362, 5.505], [4.657, 8.172, 11.523], [7.779, 1.471, 10.484], [8.717, 0.44, 6.206], [3.476, 9.358, 6.08], [0.119, 4.393, 5.922], [10.071, 3.192, 6.916], [1.098, 2.1, 12.282], [9.642, 1.796, 6.204], [0.574, 0.648, 8.704], [3.123, 8.011, 12.038], [2.755, 0.045, 11.684], [2.732, 2.382, 12.657], [8.234, 5.179, 7.818], [8.644, 9.234, 12.574], [5.866, 0.78, 7.707], [6.565, 6.339, 21.651], [0.088, 7.074, 15.818], [4.816, 7.452, 21.36], [3.036, 2.162, 17.188], [6.564, 4.966, 23.124], [8.279, 4.894, 19.011], [1.318, 3.675, 22.752], [6.223, 6.586, 15.832], [3.067, 4.966, 23.122], [6.592, 0.84, 19.544], [8.316, 8.926, 22.747], [4.833, 4.924, 19.044], [1.319, 10.181, 21.165], [9.192, 0.507, 14.755], [8.164, 10.107, 19.101], [7.907, 9.281, 17.142], [3.065, 6.339, 21.649], [3.066, 10.216, 23.123], [10.066, 1.092, 21.647], [10.066, 4.969, 23.124], [3.066, 2.525, 23.178], [6.566, 7.775, 23.176], [1.417, 10.055, 18.896], [1.318, 4.93, 21.168], [6.457, 7.707, 17.697], [10.131, 6.016, 19.442], [4.977, 9.167, 17.298], [10.438, 0.336, 16.954], [3.292, 6.928, 15.729], [8.314, 4.93, 21.169], [8.316, 3.675, 22.751], [4.548, 6.865, 18.157], [10.066, 2.527, 23.176], [3.065, 7.775, 23.174], [4.816, 2.204, 21.361], [10.066, 7.778, 23.175], [8.249, 1.429, 17.52], [2.635, 10.574, 17.232], [6.584, 3.885, 15.301], [8.314, 10.18, 21.163], [10.106, 0.779, 19.494], [3.204, 3.677, 18.727], [8.334, 6.543, 17.52], [3.038, 0.912, 19.51], [8.316, 7.455, 21.36], [2.804, 6.134, 19.566], [6.602, 6.172, 19.429], [6.518, 2.897, 17.141], [4.258, 10.026, 14.644], [1.633, 9.229, 14.955], [7.864, 5.362, 15.656], [6.566, 1.09, 21.651], [6.559, 3.647, 19.041], [4.986, 1.552, 17.545], [10.065, 10.218, 23.117], [1.317, 8.926, 22.748], [4.816, 10.177, 21.166], [1.318, 2.207, 21.36], [3.296, 8.996, 15.968], [1.229, 4.344, 19.033], [4.817, 4.928, 21.166], [6.567, 2.525, 23.177], [6.567, 10.216, 23.122], [4.817, 8.923, 22.75], [8.304, 4.05, 17.125], [8.316, 2.206, 21.36], [3.066, 1.09, 21.652], [4.577, 5.232, 15.298], [1.316, 7.455, 21.359], [4.828, 10.396, 18.962], [10.065, 6.341, 21.652], [4.817, 3.674, 22.749], [1.919, 8.046, 17.773], [0.69, 0.383, 14.946], [1.236, 5.425, 17.375], [5.008, 5.206, 13.388], [1.152, 2.54, 17.929], [3.755, 3.293, 15.526], [2.349, 3.295, 14.367], [9.795, 3.476, 19.154], [8.709, 10.619, 16.373], [9.982, 1.963, 18.149], [10.329, 7.198, 17.754], [1.752, 1.971, 15.376], [0.538, 0.776, 12.938], [2.185, 5.006, 14.581], [1.608, 6.164, 15.74], [8.236, 0.23, 13.274], [6.796, 0.118, 14.265], [6.606, 8.856, 19.328], [3.268, 8.884, 19.534], [9.876, 4.462, 12.907], [9.116, 5.189, 14.188]]}, "run_times": ["melt and quench of 2 cells with the learned potential PET-MAD, 64 runs (165 atoms): 2,051 to 6,573 s each on 4 vCPUs (AMD EPYC, Intel Xeon).", "r²SCAN relaxation, 127 runs (165 atoms): 98 to 1,062 s each on 16 vCPUs (AMD EPYC, Intel Xeon).", "HSE06 single point, 3 runs (165 atoms): 389 to 684 s each on 16 vCPUs (AMD EPYC)."]}